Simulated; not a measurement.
{"formula": "HgAl4O7", "space_group": "C2/c", "property": "refractive index and optical absorption", "method": {"name": "r²SCAN by independent particles, moved to HSE06's gap, without excitons, local fields, phonons or spin–orbit coupling", "program": "dft", "known_error": "In our tests on 54 crystals with direct gaps over 1.2 eV, it missed the refractive index measured below the gap by 3% on average, while Abbe numbers were about a quarter too high, and absorption near the edge was often only half the measured."}, "notes": ["If p, d or f levels of Hg form a band edge, spin–orbit coupling mixes them, which can brighten a weak or forbidden transition, though not one that parity forbids, and can shrink the spread between polarisations.", "The onsets share the error of HSE06's gap. In our tests on 150 semiconductors to which it gave 1 to 4 eV, HSE06 missed the measured gap by 0.3 eV on average, and was up to about 1 eV too narrow in ionic ones.", "The remaining notes are on the crystal's structure and ground state.", "The gap in r²SCAN is typically 20 to 30% too narrow, by our tests."], "values": {"refractive_index_at_long_wavelengths": 1.71, "electronic_permittivity": 2.93, "refractive_index_at_589_nm": 1.74, "refractive_index_at_589_nm_by_polarisation": {"at 20° from a": 1.71, "along b": 1.73, "at 36° from c": 1.77}, "birefringence_at_long_wavelengths": 0.049, "birefringence_at_589_nm": 0.053, "abbe_number": 39, "onset_of_direct_absorption_at_1_per_μm_eV": 4.38, "onset_above_band_gap_eV": 0.49, "onset_of_direct_absorption_at_10_per_μm_eV": 5.39, "direct_absorption_at_589_nm_per_μm": 0, "efficiency_of_an_ideal_solar_cell_0.5_μm_thick_by_direct_absorption_percent": 0.0}, "structure": {"cell": {"a": 12.752, "b": 8.946, "c": 5.45, "beta": 106.13}, "sites": [["Hg", "4e", 0, 0.2082, 0.25], ["Al", "8f", 0.1228, 0.4387, 0.7404], ["Al", "8f", 0.1594, 0.0831, 0.8098], ["O", "4e", 0, 0.4772, 0.25], ["O", "8f", 0.116, 0.0607, 0.0851], ["O", "8f", 0.119, 0.2519, 0.6512], ["O", "8f", 0.1956, 0.4474, 0.0741]], "relaxed_in": "r²SCAN", "starting_structure": "a guess, made by putting other elements into another crystal's structure, and relaxing or resizing it with learned potentials"}, "ground_state": {"method": "r²SCAN", "program": "dft", "energy_above_hull_meV_per_atom": 65, "magnetic_order": "none"}, "notes_on_the_results": {"notes": ["Every transition is moved up by 1.16 eV, which makes the least direct gap 3.90 eV, as in HSE06. That is also its band gap, to within 0.02 eV.", "The transition across r²SCAN's least direct gap, at Γ, is weak: its Kane energy 2|p|²/m is 0.34 eV, as a mean over polarisations. The first transition at that point whose mean Kane energy is 1 eV or more lies 0.94 eV higher.", "Direct absorption that is under 1 per μm, but can still matter in a thick piece, begins at the least direct gap of 3.90 eV.", "Some polarisation reaches 1 per μm at 3.94 eV, and at 4.66 eV all of them do, a spread of 0.71 eV. The first polarisation lies nearly perpendicular to the ab plane and the last along b, 90° apart.", "Up to 11 eV, the mean ε₂, smoothed by 0.1 eV, has a peak of 1.8 at 6.3 eV."]}, "run_times": {"this_property": ["HSE06 single point with band energies (24 atoms, 36 k-points, bands at 4 k-points): 27 s on 16 vCPUs (Intel Xeon).", "r²SCAN single point with independent-particle optics (24 atoms, 60 k-points, 141 bands, k·p interpolation between the k-points): 86 s on 4 vCPUs (Intel Xeon).", "r²SCAN single point with independent-particle optics (24 atoms, 60 k-points, 1 k-point for the optics, 37 empty bands): 29 s on 4 vCPUs (Intel Xeon).", "Together these used 15 vCPU-minutes."]}}